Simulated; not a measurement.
{"step": "Ni(CH2CHCH2)(Cp)* → Ni(CH2CHCH)(Cp)* + H*", "covered_by": "CH2CHCH2*, 2 in the cell, or 1.7 a nm²", "abbreviations": {"Cp": "cyclopentadienyl, C5H5"}, "face": "NiSi(111)", "about": "Part of a network of reactions for the thermal atomic layer deposition of NiSi on itself. The slab was cut from the crystal at rev-vdW-DF2's lattice (a = 5.156, b = 3.364, c = 5.600 Å), and is 8.2 Å thick, with its lowest 57% of atoms held and Ni and Si outermost. In rev-vdW-DF2 it had the lowest surface energy, by only 1 to 3%, of 39 endings of 9 low-index faces that aren't polar, each in its smallest cell, at chemical potentials midway between those of the film's equilibria with its two neighbouring solids. In rev-vdW-DF2's tests of this slab with Cl, CO and an adatom, a finer k-mesh than the energies' moved an energy of adsorption by up to 0.01 eV (0.8%), a wider cell (where the site was the same) by 0.009 eV (0.7%), and more held layers by 0.03 eV (2.3%), where the percentages are of those energies' mean size.", "method": "Plane-wave PAW DFT in our DFT code. rev-vdW-DF2 made the structures and vibrations, from starts that learned potentials proposed, and r²SCAN+rVV10, optB88-vdW and RPBE are single points on those structures. optB88-vdW is close kin to rev-vdW-DF2, so their agreement shows little. RPBE has no dispersion, so it binds large fragments too weakly, to the slab and to each other. A star marks what is adsorbed. Energies are electronic, with no zero-point energy unless they say so. PET-MAD ran with D3 dispersion. The slab is Ni42Si48, with its lowest 51 atoms held, in a cell of 1.16 nm² by 27.5 Å, with a dipole correction. Its k-mesh is 2×2 shifted for structures and 3×3 shifted for energies, which are extrapolated from a Gaussian smearing of 0.2 eV. Each energy had a search for lower electronic states. rev-vdW-DF2's also tested for a magnet, and the other methods have spin only where it found one. In a bond or a structure the slab's atoms are marked (s) and the layer's (l), and z is from the slab's highest atom under the layer alone. Atoms count as bonded within 1.22 times the sum of their covalent radii plus 0.1 Å, and hollows of different stacking aren't told apart. Wavenumbers are with the slab held still, so by the reduced mass the stretch of a bond to one of its atoms is too low, by up to about half where that atom is much the lighter. The layer is held still too, so the stretch of a heavy atom's bond to one of its light atoms can be several times too low. The layer's copies are spectators, and whatever the equation names is added to them. Every structure has that same count, which stay whole on the slab but are arranged anew, and its energy is taken against the layer alone, as its own search arranged it, which needn't be the lowest way. What is added can squeeze the spectators into the rest of a small cell, which can cost more than on a wide face at this coverage. Only a metal atom that is added, bare or in a complex, may bond to spectators, and not if one of its ligands is their like. Any other bond to one counts as another species, and so as another step. Whether such a layer would form, or last at a process's temperature, isn't tested here. Each reactant and product is at its lowest found, in a cell of its own with the whole layer. But Ni(CH2CHCH2)(Cp)* was sought by landing the free molecule, so a lower form may lie behind a barrier. A path may pass through such a form, and the values still count from the given one.", "the_layer_alone_in_rev-vdW-DF2": {"copies_by_their_bonds": {"C to 1 Si (×3)": 2}}, "search": "The learned potential PET-MAD began 18 scans and 40 guesses with the bonds half made, tried tops in 80 further arrangements of the spectators, and refined the lowest. A further search put DFT's top on the clean face among the spectators. DFT tried only the lowest few paths, and a lower one may exist. Moves between sites, of the spectators too, are taken to be faster than the step.", "known_errors": ["Against 15 barriers of small molecules on Ru, Rh, Ir and NiAl, derived from measurements (three are those of functionals that match molecular beams, one of them RPBE), the mean absolute error was 0.41 eV (46% of the mean size) in rev-vdW-DF2, 0.50 (55%) in r²SCAN+rVV10, 0.35 (39%) in optB88-vdW and 0.16 (18%) in RPBE. On average rev-vdW-DF2 put the 7 from the gas 0.56 eV (77%) too low, the 5 splittings on the surface 0.29 eV (31%) too low and the 3 recombinations 0.28 eV (22%) too high. In rev-vdW-DF2, 29 differences between them of over 0.2 eV (0.87 on average) were 58% off, and 86% had the right sign. So rev-vdW-DF2 missed our pass mark (0.2 eV and 25%, with differences under 50% off and 85% right in sign). RPBE met it. Trends between faces are barely tested. No measured case had a halogen, a precursor or a large ligand, or was on Mo or a silicide.", "In all 26 whole reactions that were checked against tabulated enthalpies (of metal halides, carbonyls and RuO₄), all four methods put the way from the gaseous precursor to the film too far uphill, by a mean 1.6 to 1.9 eV a molecule (47% to 57% of the mean size). Their spread doesn't show this error, and how it's shared among the steps is unknown.", "That check is of clean faces. Among spectators only two values were checked, water's binding among O on Ru and CO's barrier to burning among O on Rh (with 0.44 of a layer, against the measured 0.5), and the mean absolute error was 0.18 eV (20% of the mean size) in rev-vdW-DF2, 0.33 (37%) in r²SCAN+rVV10, 0.18 (21%) in optB88-vdW and 0.27 (30%) in RPBE. These are too few for a pass.", "A lower arrangement may exist. A fragment that is no step's reactant has seldom had such a start.", "Of 161 random states and tops on covered faces, a search twice as long from another seed found one lower by over 0.1 eV for 29 (18%), by 1.12 eV at most, and only a higher one for 25. It found one for 1 of the 2 that had none.", "In 14 random cases with no spin in the narrower cells, VASP's r²SCAN+rVV10 gave the saddles' heights over their two ends within 0.008 eV of this program's on average (1.0% of their mean size), and 0.04 eV at worst."], "outcome": "The top is a saddle that was converged on DFT's forces, with a negative curvature along its mode. DFT relaxations from its two sides gave the structures before and after it. Those could stop at 0.05 eV/Å, so either may be a shelf and no true minimum.", "top_above_the_reactants_eV": {"covered": {"rev-vdW-DF2": 1.13, "r²SCAN+rVV10": 1.13, "optB88-vdW": 1.22, "RPBE": 1.2, "range": "0.09 eV, 8% of their mean size (0.09 eV without RPBE)"}, "clean": {"rev-vdW-DF2": 1.24, "r²SCAN+rVV10": 1.25, "optB88-vdW": 1.41, "RPBE": 1.43}}, "top_above_the_free_molecule_eV": {"covered": {"rev-vdW-DF2": -0.73, "r²SCAN+rVV10": -0.9, "optB88-vdW": -0.79, "RPBE": 0.93, "range": "1.83 eV, 219% of their mean size (0.17 eV without RPBE)", "signs": "differ, but only by RPBE's"}, "clean": {"rev-vdW-DF2": -0.68, "r²SCAN+rVV10": -0.9, "optB88-vdW": -0.63, "RPBE": 0.86}}, "rise_of_the_top_from_the_clean_face_eV": {"rev-vdW-DF2": -0.05, "r²SCAN+rVV10": 0.0, "optB88-vdW": -0.15, "RPBE": 0.07, "range": "0.22 eV, of values near zero (0.15 eV without RPBE)", "signs": "differ, but only by RPBE's"}, "entrance": "PET-MAD pressed the molecule through the layer onto the slab and lifted it off in several ways, and DFT relaxed only the highest point of the lowest one or two, with the height of its centre held and springs that keep its bonds from stretching far, which can raise it. A point whose layer then moved by over 0.8 Å is passed over, so the easiest way in may be lower. It lay 4.6 Å from the slab, and at -0.27 eV against the free molecule in rev-vdW-DF2. So no clear barrier over the gas was seen, but the potential may hide one further in.", "rates": {"about": "By transition-state theory, at kT/h over the highest in free energy of the top and the two sides, with no tunnelling, diffusion or count of equivalent paths. Where two fragments meet, a constant is per site, and is to be multiplied by both coverages. The adsorbate's atoms vibrate harmonically on a rigid slab, with imaginary modes and those under 50 cm⁻¹ raised to that, which understates the entropy of what is loosely bound. They leave out the layer's own vibrations and the entropy of its arrangements. The products apart have no energy here, so no rise to them is counted.", "°C": [200, 300, 400], "forward": {"rev-vdW-DF2_zero_point_change_to_the_top_eV": -0.19, "rev-vdW-DF2_prefactor_over_the_top_at_300_°C_per_s": "9.3e+12", "log10_rate_constant_per_s": {"rev-vdW-DF2": [2.8, 4.7, 6.0], "r²SCAN+rVV10": [2.8, 4.7, 6.0], "optB88-vdW": [1.9, 3.9, 5.3], "RPBE": [2.1, 4.0, 5.4], "range": [0.9, 0.8, 0.7], "range_without_RPBE": [0.9, 0.8, 0.7]}}, "from_the_gas": {"about": "Of an ideal gas that is trapped at every collision, and then either leaves or takes this step, on 15 sites a nm². It assumes a free way to where the path begins, which may be a ready hole in the layer, so the real chance may be orders of magnitude lower.", "collisions_per_site_and_s_at_10_Pa": [6300.0, 5700.0, 5300.0], "log10_chance_per_collision_if_the_way_in_is_free": {"rev-vdW-DF2": [0.0, 0.0, 0.0], "r²SCAN+rVV10": [0.0, 0.0, 0.0], "optB88-vdW": [0.0, 0.0, 0.0], "RPBE": [-13.4, -11.8, -10.7], "range": [13.4, 11.8, 10.7], "range_without_RPBE": [0.0, 0.0, 0.0]}}}, "in_rev-vdW-DF2": {"apart": {"Ni(CH2CHCH2)(Cp)*": "Ni to 3 Si; C to 1 Si", "H*": "H to 1 Si"}, "along_the_path": {"before": {"eV_against_the_top_on_the_structures_mesh": -1.14, "parting_C2–H4_Å": 1.1, "bonded": "Ni to 3 Si; C to 1 Si"}, "top": {"eV_against_the_top_on_the_structures_mesh": 0.0, "parting_C2–H4_Å": 1.52, "bonded": "Ni to 3 Si; C to 1 Si"}, "after": {"eV_against_the_top_on_the_structures_mesh": -0.78, "parting_C2–H4_Å": 2.87, "bonded": "Ni to 2 Ni and 3 Si; C to 1 Si; H to 1 Ni"}}, "at_the_top": {"bonds_to_the_slab_Å": {"Ni1–Si(s)": [2.23, 2.24, 2.6], "C2–Si(s)": [1.89]}, "own_bonds_Å": {"Ni1–C5": 2.13, "C2–C5": 1.43, "Ni1–C7": 2.15, "C5–C7": 1.4, "Ni1–C12": 2.09, "C10–C12": 1.46, "C12–C14": 1.47, "C14–C16": 1.38, "C10–C18": 1.37, "C16–C18": 1.45}, "bader_charge_e": -1.13, "bader_charges_e": {"Ni1": 0.02, "C2": -0.74, "C5": -0.08, "C7": -0.14, "C10": -0.06, "C12": -0.17, "C14": -0.08, "C16": -0.06, "C18": -0.06}, "work_function_eV": {"the_layer_alone": 4.2, "with_it": 4.33}, "wavenumbers_cm-1": "1277i 30 66 69 102 115 133 158 174 189 200 227 289 303 415 452 566 585 619 656 693 724 748 796 801 851 862 879 885 927 953 959 990 994 1025 1054 1058 1071 1097 1212 1220 1264 1275 1361 1370 1403 1464 1497 2986 2999 3022 3042 3094 3102 3115 3117 3125", "to_the_nearest_spectators_Å": ["H13–H(l) 1.99", "H9–H(l) 2.35"], "structure_Å": "Ni1 0.00 0.00 1.19; C2 1.94 1.33 1.77; H3 2.82 0.81 2.16; H4 2.72 2.48 1.17; C5 0.79 1.37 2.63; H6 0.86 0.94 3.63; C7 -0.45 1.86 2.18; H8 -1.31 1.84 2.85; H9 -0.48 2.60 1.37; C10 -1.45 -0.86 3.47; H11 -2.46 -0.48 3.31; C12 -0.65 -1.53 2.45; H13 -1.18 -2.24 1.80; C14 0.59 -1.94 3.13; H15 1.39 -2.51 2.66; C16 0.53 -1.49 4.43; H17 1.32 -1.61 5.18; C18 -0.74 -0.83 4.65; H19 -1.06 -0.38 5.59; Si(s) -1.64 0.56 -0.22; Si(s) 0.16 -1.67 -0.29; Si(s) 1.74 1.44 -0.10; H(l) -0.95 -4.19 2.15; H(l) 0.21 4.81 1.80"}}, "notes": ["Ni(CH2CHCH2)(Cp)* is bound differently on the clean face (Ni to 1 Si; C to 1 Si), so the two faces' values are of unlike states.", "The two faces' tops are bound in unlike ways, so their difference includes a change of path."], "run_times": ["a search for a fragment's layers with the learned potential PET-MAD (154 atoms): 4,420 s on 16 vCPUs (AMD EPYC).", "anneals by molecular dynamics, and relaxations with a learned potential, and not DFT (106 atoms): 54 s on one shared H100.", "relaxations with a learned potential, and not DFT (106 atoms): 1 s on one shared H100.", "rev-vdW-DF2 relaxation of a slab in our DFT code, 3 runs (106 atoms): 80 to 244 s each on 16 vCPUs (AMD EPYC, Intel Xeon).", "rev-vdW-DF2 single point on a slab in our DFT code, with a search for lower electronic states, 3 runs (106 to 125 atoms): 76 to 624 s each on 16 vCPUs (AMD EPYC, Intel Xeon).", "a search for a fragment's poses with the learned potential PET-MAD (109 atoms): 1,691 s on 16 vCPUs (AMD EPYC).", "a search for a step's saddles with the learned potential PET-MAD, 3 runs (109 to 125 atoms): 656 to 2,919 s each on 16 vCPUs (AMD EPYC, Intel Xeon).", "a search for a fragment's poses among spectators with the learned potential PET-MAD (125 atoms): 1,838 s on 16 vCPUs (Intel Xeon).", "rev-vdW-DF2 search for a saddle and its ends in our DFT code, with the learned potential PET-MAD choosing the steps (125 atoms): 1,139 s on 16 vCPUs (Intel Xeon).", "r²SCAN+rVV10 single point on a slab in our DFT code, with a search for lower electronic states, 2 runs (106 to 125 atoms): 193 to 228 s each on 16 vCPUs (AMD EPYC).", "optB88-vdW single point on a slab in our DFT code, with a search for lower electronic states, 2 runs (106 to 125 atoms): 52 to 96 s each on 16 vCPUs (AMD EPYC, Intel Xeon).", "RPBE single point on a slab in our DFT code, with a search for lower electronic states, 2 runs (106 to 125 atoms): 46 to 72 s each on 16 vCPUs (AMD EPYC).", "rev-vdW-DF2 force constants of an adsorbate by finite differences in our DFT code, 4 runs (125 atoms): 506 to 1,030 s each on 16 vCPUs (AMD EPYC, Intel Xeon)."]}